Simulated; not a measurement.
{"formula": "La4Al2O9", "space_group": "P2_1/c", "property": "self-trapping of a carrier as a small polaron", "of": {"carrier": "electron"}, "method": {"name": "r²SCAN supercell at one k-point, searched from several distortions in PBEsol, with the carrier's self-interaction avoided by taking its energy from an orbital of the distorted, neutral cell and its forces from a run with a twentieth of it, and corrected for the cell's size", "program": "VASP 6.6.1, with our DFT code for the permittivities, and pydefect 0.10.1 for the correction", "known_error": "In 34 cases in oxides and halides, of which only three were free holes, it agreed with measurement on whether a carrier traps itself."}, "notes": ["The remaining notes are on the crystal's structure and ground state.", "The gap in r²SCAN is typically 20 to 30% too narrow, by our tests."], "caution": "Some of these results are doubtful; see the notes after them.", "values": {"trapping_energy_eV": null}, "structure": {"cell": {"a": 7.946, "b": 11.087, "c": 11.449, "beta": 109.82}, "sites": [["La", "4e", 0.0246, 0.0943, 0.2922], ["La", "4e", 0.1667, 0.6256, 0.5737], ["La", "4e", 0.3369, 0.1262, 0.9173], ["La", "4e", 0.4721, 0.5811, 0.188], ["Al", "4e", 0.1503, 0.1937, 0.6229], ["Al", "4e", 0.2721, 0.6957, 0.8689], ["O", "4e", 0.0633, 0.7392, 0.8778], ["O", "4e", 0.0703, 0.0079, 0.8981], ["O", "4e", 0.1374, 0.2284, 0.4708], ["O", "4e", 0.2029, 0.0445, 0.6748], ["O", "4e", 0.2694, 0.7172, 0.2388], ["O", "4e", 0.281, 0.2156, 0.2471], ["O", "4e", 0.279, 0.5443, 0.8268], ["O", "4e", 0.4146, 0.7336, 0.0172], ["O", "4e", 0.4252, 0, 0.1064]], "relaxed_in": "r²SCAN", "starting_structure": "a calculated one from the Materials Project"}, "ground_state": {"method": "r²SCAN", "program": "our DFT code", "energy_above_hull_meV_per_atom": 12, "magnetic_order": "none"}, "notes_on_the_results": {"notes": ["The supercell has 120 atoms, and its images lie 11.5 Å apart. In that cell, at one mean-value k-point, away from Γ, VASP relaxed four starting distortions with PBEsol, and then with r²SCAN the two lowest that stayed localised. In r²SCAN, at that k-point, the undistorted cell's lowest empty orbital is 55% on La and 45% on O, counting only what lies within spheres about the atoms, which would miss much of it if it is s-like. The electron's level is the energy of the lowest empty orbital of the distorted, neutral cell.", "Self-trapping energy: not settled, since the electron is bound by 0.32 eV on La, whose empty 4f levels r²SCAN puts too low, so neither the site nor the energy can be trusted.", "In the lowest state whose relaxation finished in r²SCAN, the electron traps itself and gains 0.32 eV over a free one at the conduction-band bottom, and its level lies 1.21 eV below that edge. These numbers, and the structure below, are only for information and may be wrong.", "The carrier is shared by two La, which close from 4.83 to 4.70 Å and hold 32% and 17% of its orbital.", "These energies already include pydefect's correction for the cell's small size, mostly for the ions' polarisation beyond it. It lowers the electron's energy by 0.34 eV and deepens its level by 0.67 eV, but those parts depend on the supercell. The correction uses a high-frequency permittivity of 3.5 to 3.6 by axis, and a static permittivity of 13.2 to 17.8 by axis."]}, "run_times": {"this_property": ["Our DFT code, r²SCAN single point (60 atoms, 12 k-points): 15 s on 16 vCPUs (AMD EPYC).", "Our DFT code, r²SCAN DFPT Γ-point phonons, permittivity and Born charges with their ground state (60 atoms, 12 k-points, further k-points of its own for the field's response): 6.8 min on 16 vCPUs (AMD EPYC).", "pydefect, finite-size charge corrections, 6 runs: 6 to 12 s each on 4 vCPUs, summing to 45 s."]}}